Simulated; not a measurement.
{"formula": "V2W2Al", "space_group": "C2/m", "property": "magnetic ground state among collinear orders", "method": {"name": "r²SCAN", "program": "dft", "known_error": "On metals of V to Ni other than oxides and halides in our tests, it told rightly whether a magnet has a net moment or is an antiferromagnet in 82 of 96, made strong magnets' net moments 14% too large on average, and gave moments to 13 of 22 that have no magnetic order. Its competing phases and elements may have used any of our builds. Put on one zero, their energies agreed within 0.13 meV per atom in nine of ten, but about one magnetic run in fifty ended in another state."}, "notes": ["The moments are spins alone, and a site's is that within a sphere whose radius is about 0.4 of its atom's shortest bond.", "The values with spin–orbit coupling rest on a further run, with no atom moved and the spins started along c. All the others leave it out.", "Plain r²SCAN's moments in the antiferromagnetic metals that we tested were about right where the measured ones are large, but 1 to 2 μB too high where those are about 2 μB or less. Plain r²SCAN also gives moments, small or large, to many metals that have no magnetic order."], "caution": "Some of these results are doubtful; see the notes after them.", "structure": {"cell": {"a": 12.879, "b": 4.343, "c": 2.66, "beta": 98.3}, "sites": [["V", "4i", 0.3994, 0, 0.5794], ["W", "4i", 0.1989, 0, 0.798], ["Al", "2a", 0, 0, 0]], "relaxed_in": "r²SCAN", "starting_structure": "a calculated one from the Alexandria database"}, "values": {"magnetic_order": "antiferromagnetic", "kind_of_order_is_decided_in_this_method": false, "net_moment_μB_per_formula_unit": 0.0, "site_moments_μB": {"V": [0.34, -0.34]}, "with_spin_orbit": {"sizes_of_spin_moments_μB": {"V": 0.3}}, "without_it_on_the_same_k_points": {"sizes_of_spin_moments_μB": {"V": 0.3}}, "list_of_orders": [{"order": "the ground state's order (spins opposed in all of the V–V pairs at 2.66 Å and none at 2.68 Å)", "energy_meV_per_magnetic_atom": -0.6}, {"order": "no moments", "energy_meV_per_magnetic_atom": 0}]}, "ground_state": {"method": "r²SCAN", "program": "dft", "energy_above_hull_meV_per_atom": 90}, "notes_on_the_results": {"notes": ["By their coarse meshes of k-points, the list's energies can be several meV off.", "The magnetic order is undecided, since the lowest states are too close to rank with confidence. The values are for one of them. Spins are opposed in all of the V–V pairs at 2.66 Å and in none at 2.68 Å. Only some starts reach its moments, and DFT often gives such a metal moments that the real one lacks, so this one's may not be real.", "This is the lowest state found from 14 collinear starts. The list's distances and energies, per V, are from rougher runs with fewer k-points, on the structure relaxed from parallel spins. With the two compared states relaxed and with the full k-points, this state lies 0.4 meV per V below the state without moments."]}}